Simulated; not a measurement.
{"formula": "La5Ru2", "space_group": "C2/c", "property": "surface energy and work function", "of": {"face": "(0 0 1)", "termination": "half a plane of La, with La at 0.59 Å and La at 1.06 Å beneath it as cut"}, "method": {"name": "r²SCAN on a slab", "program": "dft", "known_error": "In our r²SCAN tests, work functions were 0.2 eV too low on average and up to 0.7 (37 faces of 16 crystals), and five elements' mean surface energies within 21% of measurement; compounds' are untested."}, "notes": ["The surface stress is rough: in our test on one face of a metal, it went from 0.8 to 1.9 N/m with the mesh and the thickness.", "The cut leaves half of one plane on each side, and a face that ends in a whole plane can have very different values.", "The cut breaks 22.5 La–La (3.64 to 3.97 Å) and 10.4 La–Ru (2.55 to 3.17 Å) bonds per nm², for the two new faces together.", "The slab is bare and stoichiometric. A learned potential (PET-OMat) chose its cut and starting positions, from which r²SCAN relaxed it, with its middle held. A reconstruction may have been missed, and no other thickness was tried."], "caution": "Some of these results are doubtful; see the notes after them.", "structure": {"cell": {"a": 16.896, "b": 6.849, "c": 7.305, "beta": 93.37}, "sites": [["La", "4e", 0, 0.073, 0.25], ["La", "8f", 0.0929, 0.3856, 0.8955], ["La", "8f", 0.2145, 0.0709, 0.3309], ["Ru", "8f", 0.1103, 0.2241, 0.5855]], "relaxed_in": "r²SCAN", "starting_structure": "a calculated one from the Materials Project", "slab": {"atoms": 56, "thickness_A": 14.6, "surface_cell": {"a": 6.85, "b": 16.9, "gamma": 90.0}}}, "values": {"surface_energy_J_per_m2": 0.86, "work_function_eV": 2.49, "tensile_surface_stress_averaged_over_directions_N_per_m": 0.7, "outer_atoms_move_out_from_slab_middle_A": {"La": -0.07}}, "ground_state": {"method": "r²SCAN", "program": "dft", "energy_above_hull_meV_per_atom": 6, "magnetic_order": "none"}, "notes_on_the_results": {"notes": ["Relaxing forms new La–Ru bonds of 2.37 Å in place of severed ones.", "It moves Ru atoms by up to 1.3 Å, so the values are of a face that has rearranged, and may no longer end as it was cut.", "Another cut of this face gives 0.88 J/m², as the mean of its two sides."]}, "run_times": {"this_property": ["The learned potential PET-OMat, first guess at the structure, which DFT may not use (14 atoms): 12 s on 4 vCPUs (AMD EPYC).", "The learned potential PET-OMat, screening and relaxations of candidate slabs, 3 runs (at most 112 atoms): from 73 s (1 face) to 7.1 min (14 faces) on 16 vCPUs (AMD EPYC), summing to 10 min.", "r²SCAN relaxation in a fixed cell, 4 runs (cell with vacuum): from 80 s (28 atoms, 30 k-points, 7 steps) to 12 min (56 atoms, 18 k-points, 9 steps) on 16 vCPUs (AMD EPYC), summing to 18 min.", "r²SCAN single point, 8 runs: from 58 s (28 atoms, 64 k-points, cell with vacuum) to 6.7 min (56 atoms, 32 k-points, cell with vacuum) on 16 vCPUs (AMD EPYC), summing to 16 min.", "Together these used 12 vCPU-hours.", "These runs were for 4 cuts of its faces together."]}}